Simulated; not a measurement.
{"formula": "PaAsSe", "space_group": "I4/mmm", "property": "magnetic ordering temperature, exchange couplings and magnons", "method": {"name": "r²SCAN linear response, with a classical Monte Carlo", "program": "The DFT code and UppASD 6.0.2"}, "notes": ["The spins are turned slightly, with all the electrons free to relax, and the energy is mapped on E = −Σ J e·e over pairs of unit vectors, so a positive J favours parallel spins.", "The response is on a k-mesh of 405 points, with 132 empty bands and a smearing of 0.1 eV.", "The Curie–Weiss temperature is much rougher than an ordering temperature, and can have the wrong sign where couplings compete.", "The remaining notes are on the crystal's structure and ground state.", "Few compounds of Pa have been made, so a missing competing phase is likelier than usual.", "A partly filled 5f shell has several states in r²SCAN, and a calculation can end in one that is up to 0.1 eV per atom above the lowest, with another gap and another ranking of the magnetic orders. In our tests, r²SCAN's volumes for metals with moments on uranium, plutonium or americium ran from 6% too small to 15% too large.", "The ground state's moments on protactinium are the spins alone, without the orbital moments that spin–orbit coupling brings. The real moments on protactinium, and their order, may be quite different, and in many such metals they vanish.", "DFT can miss strong correlation in the 5f bands of protactinium, so the real states at the Fermi level may be quite different.", "r²SCAN can give a metal moments that are too large, or that the real one lacks, and can choose the wrong order."], "caution": "Some of these results are doubtful; see the notes after them.", "values": {"neel_temperature_K": null}, "structure": {"cell": {"a": 4.052, "c": 16.512}, "sites": [["Pa", "4e", 0, 0, 0.1294], ["As", "4c", 0, 0.5, 0], ["Se", "4e", 0, 0, 0.3144]], "relaxed_in": "r²SCAN", "starting_structure": "a calculated one from the Open Quantum Materials Database"}, "ground_state": {"method": "r²SCAN", "program": "dft", "energy_above_hull_meV_per_atom": 33, "magnetic_order": "antiferromagnetic"}, "notes_on_the_results": {"notes": ["Because of the f moments of Pa, none of the figures below is given as a value.", "In this calculation it is a metal. Its spins are Pa 0.87 μB, with what they induce around them. Spin–orbit coupling is left out, and the functional describes the f moments of Pa badly, so what follows may be far from the truth.", "The chief couplings in meV, each with the first atom's number of such neighbours and how their spins lie: Pa–Pa +26.5 (2 at 4.05 Å, parallel), −8.9 (2 at 4.05 Å, opposed), +1.0 (1 at 4.27 Å, opposed), +0.5 (4 at 4.91 Å, half opposed), −0.38 (4 at 5.73 Å, opposed), −1.2 (2 at 5.89 Å, opposed), +0.5 (2 at 5.89 Å, parallel), −3.3 (2 at 8.10 Å, parallel), +0.9 (2 at 8.10 Å, parallel).", "All of one atom's couplings add up to: Pa +72.9 meV. In such a sum each counts as positive where it favours this order. The model fades them out between 7 and 14 Å, and each sum is of the faded ones, though the chief couplings are given whole. Pairs that the crystal's symmetry relates have different couplings in this order, which no Heisenberg model on a rigid lattice would give. One cause may be that the order strains the cell, so that the pairs' lengths differ from those listed by up to 0.07 Å. The couplings are therefore averaged for all but the magnons, and then add up to: Pa −2.81 meV. In the model, parallel spins lie 16 meV per spin below this order, with the structure held.", "Cooled in UppASD, the model ends in another collinear order, 18 meV per spin below this order. In that state the Pa–Pa pairs at 4.05 Å that are opposed in this order have a mean cosine of +1.00, and the Pa–Pa pairs at 5.73 Å that are opposed in this order have a mean cosine of +1.00.", "In a classical Monte Carlo (UppASD) the cooled state orders at 72 K, against 127 K in mean field. That state isn't the collinear order that was calculated. Couplings from small turns may not hold so far from the calculated order, so they suggest only that turning some spins would lower it. Moments this small change their size as they turn, which the model leaves out, so the temperatures may be wrong by a factor of two or more. The Curie–Weiss temperature is +115 K.", "The remaining notes are on the crystal's structure and ground state.", "In its magnetic order, a distortion strains the crystal by up to 0.9%, which is averaged out in the structure that is given.", "Spin–orbit coupling takes the ground state's density of states at the Fermi level from 0.46 to 0.76 per eV per atom. So large a change may come from a sharp peak, and is then unreliable."]}, "run_times": {"this_property": ["r²SCAN single point (12 atoms, 60 k-points, spin-polarised, light settings): 12 s on 4 vCPUs (AMD EPYC).", "r²SCAN single point with exchange couplings (12 atoms, 405 k-points, spin-polarised): 1.9 h on 16 vCPUs (Intel Xeon).", "UppASD, classical Heisenberg Monte Carlo temperature scan with the model's ground state and spin waves (4 spins and 332 couplings per cell, supercells of some thousands of spins): 66 s on 16 vCPUs (AMD EPYC).", "Together these used 31 vCPU-hours."]}}